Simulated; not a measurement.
{"step": "SiClI* → SiI* + Cl*", "face": "TiSi(210)", "about": "Part of a network of reactions for the thermal atomic layer deposition of TiSi on itself. The slab was cut from the crystal at rev-vdW-DF2's lattice (a = 6.520, b = 3.632, c = 4.994 Å), and is 8.2 Å thick, with its lowest 56% of atoms held and Si outermost. In rev-vdW-DF2 it had the lowest surface energy of 38 endings of 9 low-index faces that aren't polar, each in its smallest cell, at chemical potentials midway between those of the film's equilibria with its two neighbouring solids. In rev-vdW-DF2's tests of this slab with Cl, CO and an adatom, a finer k-mesh than the energies' moved an energy of adsorption by up to 0.005 eV (0.3%), a wider cell (where the site was the same) by 0.006 eV (0.4%), and more held layers by 0.03 eV (1.6%), where the percentages are of those energies' mean size.", "method": "Plane-wave PAW DFT in our DFT code. rev-vdW-DF2 made the structures and vibrations, from starts that learned potentials proposed, and r²SCAN+rVV10, optB88-vdW and RPBE are single points on those structures. optB88-vdW is close kin to rev-vdW-DF2, so their agreement shows little, and RPBE has no dispersion, so it binds large fragments too weakly. A star marks what is adsorbed. Each fragment is alone in its cell on a clean face, where a film that grows is crowded and rough. Energies are electronic, with no zero-point energy unless they say so. The slab is Ti32Si32, with its lowest 36 atoms held, in a cell of 0.97 nm² by 25 Å, with a dipole correction. Its k-mesh is 2×2 shifted for structures and 3×3 shifted for energies, which are extrapolated from a Gaussian smearing of 0.2 eV. Each energy had a search for lower electronic states. rev-vdW-DF2's also tested for a magnet, and the other methods have spin only where it found one. Wavenumbers are with the slab held still, so by the reduced mass the stretch of a bond to one of its atoms is too low, by up to about half where that atom is much the lighter. Reactants and products are each at their lowest found, and apart, from runs that aren't among those timed here. Atoms count as bonded within 1.22 times the sum of their covalent radii plus 0.1 Å, and hollows of different stacking aren't told apart.", "search": "The learned potential PET-MAD began 18 scans and 40 guesses with the bonds half made, and refined the lowest, which it also tried at 24 other places. Another learned potential climbed from 32 copies of the lowest tops. DFT tried 3 of the lowest paths, and a lower one may exist. Moves between sites and conformers are taken to be faster than the step. One calculator jumped between all these structures, which is the likely cause of any warning on its trajectory's energy.", "known_errors": ["Against 15 barriers of small molecules on Ru, Rh, Ir and NiAl, derived from measurements (three are those of functionals that match molecular beams, one of them RPBE), the mean absolute error was 0.41 eV (46% of the mean size) in rev-vdW-DF2, 0.50 (55%) in r²SCAN+rVV10, 0.35 (39%) in optB88-vdW and 0.16 (18%) in RPBE. On average rev-vdW-DF2 put the 7 from the gas 0.56 eV (77%) too low, the 5 splittings on the surface 0.29 eV (31%) too low and the 3 recombinations 0.28 eV (22%) too high. In rev-vdW-DF2, 29 differences between them of over 0.2 eV (0.87 on average) were 58% off, and 86% had the right sign. So rev-vdW-DF2 missed our pass mark (0.2 eV and 25%, with differences under 50% off and 85% right in sign). RPBE met it. Trends between faces are barely tested. No measured case had a halogen, a precursor or a large ligand, or was on Mo or a silicide.", "A random 162 steps were searched again on PET-MAD alone, about three times as hard and from another seed. In rev-vdW-DF2 its top was over 0.1 eV lower (about 14% of a typical barrier) in 24, and that much higher in 11. Only 10 of the lower ones were converged saddles that lead to the products, and those were at most 0.5 eV lower.", "As a test of the program alone, VASP made r²SCAN+rVV10 single points on the same structures for 1099 steps of smaller fragments without spin. Its barriers differed from our DFT code's by a mean 0.004 eV (0.6% of their mean size), and by at most 0.03."], "outcome": "The top is a saddle that was converged on DFT's forces, with a negative curvature along its mode. DFT relaxations from its two sides gave the structures before and after it. Those could stop at 0.05 eV/Å, so either may be a shelf and no true minimum.", "top_above_the_reactants_eV": {"rev-vdW-DF2": 0.2, "r²SCAN+rVV10": 0.26, "optB88-vdW": 0.16, "RPBE": 0.21, "range": "0.10 eV, 48% of their mean size (0.10 eV without RPBE)"}, "reaction_energy_eV": {"rev-vdW-DF2": 0.06, "r²SCAN+rVV10": 0.06, "optB88-vdW": 0.04, "RPBE": -0.01, "range": "0.07 eV, of values near zero (0.02 eV without RPBE)", "signs": "too near zero to tell"}, "rates": {"about": "By transition-state theory, at kT/h over the highest in free energy of the top and the two sides, with no tunnelling, diffusion or count of equivalent paths. Where two fragments meet, a constant is per site, and is to be multiplied by both coverages. The adsorbate's atoms vibrate harmonically on a rigid slab, with imaginary modes and those under 50 cm⁻¹ raised to that, which understates the entropy of what is loosely bound.", "°C": [200, 300, 400], "forward": {"rev-vdW-DF2_zero_point_change_to_the_top_eV": -0.01, "rev-vdW-DF2_prefactor_over_the_top_at_300_°C_per_s": "5.8e+12", "log10_rate_constant_per_s": {"rev-vdW-DF2": [10.8, 11.2, 11.4], "r²SCAN+rVV10": [10.1, 10.6, 10.9], "optB88-vdW": [11.1, 11.5, 11.7], "RPBE": [10.7, 11.1, 11.4], "range": [1.0, 0.9, 0.8], "range_without_RPBE": [1.0, 0.9, 0.8]}}, "backward": {"rev-vdW-DF2_zero_point_change_to_the_top_eV": -0.01, "rev-vdW-DF2_prefactor_over_the_top_at_300_°C_per_s": "2.8e+12", "log10_rate_constant_per_s": {"rev-vdW-DF2": [11.0, 11.3, 11.5], "r²SCAN+rVV10": [10.4, 10.7, 11.0], "optB88-vdW": [11.2, 11.4, 11.6], "RPBE": [10.3, 10.7, 10.9], "range": [0.9, 0.7, 0.7], "range_without_RPBE": [0.8, 0.7, 0.6]}}}, "in_rev-vdW-DF2": {"apart": {"SiClI*": "Cl to 1 Ti; Si to 1 Si and 2 Ti; I to 1 Ti", "Cl*": "Cl to 1 Ti", "SiI*": "Si to 1 Si and 2 Ti; I to 1 Ti"}, "along_the_path": {"before": {"eV_against_the_top_on_the_structures_mesh": -0.19, "parting_Cl1–Si2_Å": 2.25, "bonded": "Cl to 1 Ti; Si to 1 Si and 2 Ti; I to 1 Ti"}, "top": {"eV_against_the_top_on_the_structures_mesh": 0.0, "parting_Cl1–Si2_Å": 3.02, "bonded": "Cl to 1 Ti; Si to 1 Si and 2 Ti; I to 1 Ti"}, "after": {"eV_against_the_top_on_the_structures_mesh": -0.05, "parting_Cl1–Si2_Å": 3.76, "bonded": "Cl to 1 Ti; Si to 1 Si and 2 Ti; I to 1 Ti"}}, "at_the_top": {"bonds_to_the_slab_Å": {"Cl1–Ti(s)": [2.31], "Si2–Ti(s)": [2.46, 3.08], "Si2–Si(s)": [2.74], "I3–Ti(s)": [2.86]}, "own_bonds_Å": {"Si2–I3": 2.59}, "bader_charge_e": -0.78, "bader_charges_e": {"Cl1": -0.61, "Si2": 0.22, "I3": -0.38}, "work_function_eV": {"clean": 4.59, "with_it": 4.78}, "d_band_centre_of_the_bonded_atoms_when_clean_eV": 1.03, "largest_move_of_a_slab_atom_Å": 0.31, "wavenumbers_cm-1": "80i 41 56 73 86 92 155 259 314", "structure_Å": "Cl1 0.00 0.00 2.16; Si2 2.56 -1.45 1.51; I3 2.03 -3.77 2.55; Ti(s) -0.03 0.47 -0.10; Ti(s) 2.87 -0.79 -0.84; Ti(s) 2.25 -3.93 -0.30; Si(s) 4.46 -2.69 -0.03"}}, "run_times": ["a search for a fragment's poses with the learned potential PET-MAD (67 atoms): 334 s on 16 vCPUs (Intel Xeon).", "a search for a step's saddles with the learned potential PET-MAD (67 atoms): 520 s on 16 vCPUs (Intel Xeon).", "rev-vdW-DF2 search for a saddle and its ends in our DFT code, with the learned potential PET-MAD choosing the steps, 2 runs (67 atoms): 216 to 472 s each on 16 vCPUs (AMD EPYC, Intel Xeon).", "rev-vdW-DF2 relaxation of a slab in our DFT code (64 atoms): 52 s on 16 vCPUs (Intel Xeon).", "rev-vdW-DF2 single point on a slab in our DFT code, with a search for lower electronic states, 3 runs (64 to 67 atoms): 60 to 227 s each on 16 vCPUs (AMD EPYC, Intel Xeon).", "r²SCAN+rVV10 single point on a slab in our DFT code, with a search for lower electronic states, 2 runs (64 to 67 atoms): 90 to 346 s each on 16 vCPUs (AMD EPYC, Intel Xeon).", "optB88-vdW single point on a slab in our DFT code, with a search for lower electronic states, 2 runs (64 to 67 atoms): 36 to 72 s each on 16 vCPUs (AMD EPYC, Intel Xeon).", "RPBE single point on a slab in our DFT code, with a search for lower electronic states, 2 runs (64 to 67 atoms): 21 to 32 s each on 16 vCPUs (AMD EPYC, Intel Xeon).", "searches for saddles and their ends with a learned potential, and not DFT (67 atoms): 16 s on one shared H100.", "rev-vdW-DF2 force constants of an adsorbate by finite differences in our DFT code (67 atoms): 201 s on 16 vCPUs (AMD EPYC)."]}